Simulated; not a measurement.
{"formula": "ZnCr2O4", "space_group": "Fd-3m", "property": "the optical frequencies, with the atoms that move in each", "method": {"name": "lattice dynamics at Γ, starting from the crystal as relaxed in rVV10", "program": "VASP 6.6.1", "run_in": "rVV10", "as_run": ["VASP calculated the vibrations at Γ from displacements in rVV10, for the relaxed crystal, in its magnetic order and averaged over that order's domains."], "in_general": "The harmonic frequencies at the zone centre of the primitive cell are calculated in the ground state's own method and magnetic order, for a metal or an insulator. They leave out the longitudinal shift, anharmonicity and the rest of the zone, so they can't show that a crystal is stable. Against 15 or more crystals' measurements, r²SCAN's and HSE06's highest frequency was typically 2 or 3% off, more if soft. Our DFT code gives the force constants, or VASP the forces on displaced atoms, from which our own scripts take them. The scripts impose the crystal's symmetry and the acoustic sum rule, and find the modes."}, "notes": ["VASP calculated the vibrations at Γ from displacements in rVV10, for the relaxed crystal, in its magnetic order and averaged over that order's domains."], "structure": {"origin_choice": 2, "cell": {"a": 8.415}, "sites": [["Zn", "8a", 0.125, 0.125, 0.125], ["Cr", "16d", 0.5, 0.5, 0.5], ["O", "32e", 0.2614, 0.2614, 0.2614]], "relaxed_in": "rVV10", "starting_structure": "a measured one from the Crystallography Open Database"}, "values": {"lowest_optical_vibration_at_Γ_in_cm⁻¹": 167, "highest_vibration_at_Γ_without_the_longitudinal_shift_in_cm⁻¹": 647}, "notes_on_the_results": {"notes": ["Optical vibrations at Γ in cm⁻¹, each with the element that has the largest share of its kinetic energy: 167 (×3, 52% Zn), 175 (×3, 95% Zn), 197 (×3, 79% Cr), 279 (×2, 97% Cr), 332 (×3, 68% Cr), 400 (91% Cr), 407 (×3, 100% O), 426 (×2, 100% O), 432 (×3, 79% O), 460 (×2, 97% O), 464 (×3, 66% O), 478 (×3, 97% O), 567 (×3, 99% O), 579 (×3, 79% O), 625 (91% O), 647 (100% O). In a polar crystal these are the transverse frequencies.", "Each element's frequency in cm⁻¹, if one of its atoms moved in every primitive cell, all in step, with the other atoms held, as a root mean square over sites and directions: Zn 200, Cr 321 and O 475. The root mean square of all the frequencies at Γ, with the three acoustic ones as zero, is 405 cm⁻¹."]}, "run_times": {"this_calculation": ["VASP, rVV10 forces in one displaced cell for Γ phonons, 11 runs (28 atoms, 64 k-points, spin-polarised): 14 to 23 min each on 16 vCPUs, summing to 3.6 h."]}}